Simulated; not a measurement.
{"formula": "La2IrZnIn", "space_group": "P2_1/m", "property": "plasma frequency and Fermi velocity", "method": {"name": "r²SCAN", "program": "The DFT code and BoltzTraP2 26.3.1", "known_error": "In our tests on 28 metals, its plasma frequencies missed the measured ones by 13% in the median and were mostly too high, most of all in the magnets Fe and FeSn, at 1.7 and 2.6 times the measured."}, "notes": ["BoltzTraP2 interpolated the bands from 1688 irreducible k-points. The sums over the Fermi surface are at 300 K, without spin–orbit coupling. The plasma frequency is Drude's, unscreened. All electrons are taken to have one mean free path λ, which isn't calculated. Correlations that make electrons heavier are left out."], "structure": {"cell": {"a": 7.384, "b": 4.54, "c": 8.058, "beta": 107.46}, "sites": [["La", "2e", 0.1363, 0.25, 0.3363], ["La", "2e", 0.2772, 0.25, 0.9488], ["Ir", "2e", 0.8753, 0.25, 0.9089], ["Zn", "2e", 0.5541, 0.25, 0.6763], ["In", "2e", 0.6604, 0.25, 0.351]], "relaxed_in": "r²SCAN", "starting_structure": "a calculated one from the Alexandria database"}, "values": {"plasma_frequency_eV": 2.85, "rms_fermi_velocity_1e5_m_per_s": 3.9, "resistivity_times_mean_free_path_1e-16_ohm_m2": 25.4, "lowest_plasma_frequency_eV": 2.35, "highest_plasma_frequency_eV": 3.27, "resistivity_times_mean_free_path_along_best_axis_1e-16_ohm_m2": 20.6, "resistivity_times_mean_free_path_along_worst_axis_1e-16_ohm_m2": 34.8}, "ground_state": {"method": "r²SCAN", "program": "dft", "energy_above_hull_meV_per_atom": 47, "magnetic_order": "none"}, "notes_on_the_results": {"notes": ["The plasma frequency is 3.27 eV along b, 2.84 at 15° from the normal to the bc plane and 2.35 at 15° from c, with a root mean square of 2.85. On their own k-mesh, these sums have 0.53 states per eV and atom at the Fermi level.", "The resistivity times λ is 20.6 × 10⁻¹⁶ Ω m² along b, 24.4 at 12° from the normal to the bc plane and 34.8 at 12° from c, with a harmonic mean of 25.4."]}, "run_times": {"this_property": ["r²SCAN single point with band energies, 7 runs (10 atoms, 180 k-points): from 13 s (bands at 84 k-points) to 70 s (bands at 1,688 k-points) on 16 vCPUs, summing to 3.8 min.", "BoltzTraP2, band interpolation and Boltzmann transport, 4 runs (10 atoms): from 3 s (6 bands, 84 irreducible k-points) to 16 s (7 bands, 1,688 irreducible k-points) on 4 vCPUs (AMD EPYC), summing to 27 s.", "Together these used 63 vCPU-minutes."]}}